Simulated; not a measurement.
{"formula": "Hf2Ta2C3", "space_group": "C2/m", "property": "plasma frequency and Fermi velocity", "method": {"name": "r²SCAN", "program": "The DFT code and BoltzTraP2 26.3.1", "known_error": "In our tests on 28 metals, its plasma frequencies missed the measured ones by 13% in the median and were mostly too high, most of all in the magnets Fe and FeSn, at 1.7 and 2.6 times the measured."}, "notes": ["BoltzTraP2 interpolated the bands from 4858 irreducible k-points. The sums over the Fermi surface are at 300 K, without spin–orbit coupling. The plasma frequency is Drude's, unscreened. All electrons are taken to have one mean free path λ, which isn't calculated. Correlations that make electrons heavier are left out."], "values": {"plasma_frequency_eV": 3.57, "rms_fermi_velocity_1e5_m_per_s": 4.8, "resistivity_times_mean_free_path_1e-16_ohm_m2": 20.3, "lowest_plasma_frequency_eV": 2.76, "highest_plasma_frequency_eV": 4.11, "resistivity_times_mean_free_path_along_best_axis_1e-16_ohm_m2": 14.9, "resistivity_times_mean_free_path_along_worst_axis_1e-16_ohm_m2": 32.0}, "structure": {"cell": {"a": 10.53, "b": 3.179, "c": 5.574, "beta": 98.57}, "sites": [["Hf", "4i", 0.1294, 0, 0.3758], ["Ta", "4i", 0.3728, 0, 0.1031], ["C", "2a", 0, 0, 0], ["C", "4i", 0.251, 0, 0.7554]], "relaxed_in": "r²SCAN", "starting_structure": "a calculated one from the Alexandria database"}, "ground_state": {"method": "r²SCAN", "program": "dft", "energy_above_hull_meV_per_atom": 63, "magnetic_order": "none"}, "notes_on_the_results": {"notes": ["The plasma frequency is 4.11 eV at 4° from a, 3.70 along b and 2.76 at 4° from the normal to the ab plane, with a root mean square of 3.57. On their own k-mesh, these sums have 0.28 states per eV and atom at the Fermi level.", "The resistivity times λ is 14.9 × 10⁻¹⁶ Ω m² at 9° from a, 20.2 along b and 32.0 at 9° from the normal to the ab plane, with a harmonic mean of 20.3.", "The remaining notes are on the crystal's structure and ground state.", "Another structure of this formula, one from Alexandria in space group C2/m too but with its atoms arranged differently, lies 24 meV per atom below the crystal."]}, "run_times": {"this_property": ["r²SCAN single point with band energies, 8 runs (7 atoms, 540 k-points): from 8 s (bands at 248 k-points) to 28 s (bands at 2,429 k-points) on 16 vCPUs (AMD EPYC), summing to 2.1 min.", "BoltzTraP2, band interpolation and Boltzmann transport, 3 runs (7 atoms, 4 bands): from 6 s (248 irreducible k-points) to 14 s (1,777 irreducible k-points) on 4 vCPUs (AMD EPYC), summing to 26 s.", "BoltzTraP2, band interpolation and Boltzmann transport (7 atoms, 4 bands, 4,858 irreducible k-points): 59 s on 32 vCPUs (AMD EPYC).", "Together these used 68 vCPU-minutes."]}}